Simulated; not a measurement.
{"formula": "LiNbO2", "space_group": "R3m", "property": "point defect", "of": {"defect": "C on O's site", "site": ["O", "3a", 0, 0, 0.5889]}, "method": {"name": "HSE06 supercell at one k-point, with the atoms held where r²SCAN left them after a search in PBEsol, and corrected for its size", "program": "VASP 6.6.1, with our DFT code for the band gap and the permittivities, and pydefect 0.10.1 for the correction"}, "notes": ["Charges from 0 to −2 were calculated, in a supercell of 80 atoms whose images lie 9.9 Å apart. There, at one mean-value k-point, away from Γ, VASP relaxed nine defect structures with PBEsol, and then, with r²SCAN, the best at each charge that the defect held. A relaxation stops, often at its first step in the second functional, once it is predicted to gain under 4 meV more in the first or 8 meV in the second, and that gain is counted. One that runs out of steps may have up to 50 meV left. The size correction (after Kumagai and Oba) uses a static permittivity of 8.3 to 18.1 by axis. Of two sites it is on the one that is lowest at a charge of −2, by 0.06 eV in PBEsol. Its other charges were started only there, and on another site its levels may differ.", "Only the nearest neighbours are listed, so longer bonds may be left out.", "In such a compound of Nb, HSE06's gap may be too wide as well as too narrow, and the levels' depths err with it.", "The remaining notes are on the crystal's structure and ground state.", "The gap in r²SCAN is typically 20 to 30% too narrow, by our tests."], "caution": "Some of these results are doubtful; see the notes after them.", "structure": {"cell": {"a": 2.896, "c": 15.904}, "sites": [["Li", "3a", 0, 0, 0], ["Nb", "3a", 0, 0, 0.1717], ["O", "3a", 0, 0, 0.4216], ["O", "3a", 0, 0, 0.5889]], "relaxed_in": "r²SCAN", "starting_structure": "a calculated one from the Alexandria database"}, "values": {"host_band_gap_eV": 2.45, "stable_charges": [0, -1, -2], "further_charges_may_be_stable": true, "transition_levels": [{"charges": "0/-1", "above_valence_band_eV": null, "below_conduction_band_eV": null}, {"charges": "-1/-2", "above_valence_band_eV": null, "below_conduction_band_eV": null}]}, "ground_state": {"method": "r²SCAN", "program": "our DFT code", "energy_above_hull_meV_per_atom": 26, "magnetic_order": "none"}, "notes_on_the_results": {"notes": ["VASP then ran HSE06 on three of the defect's structures and on the perfect cell, with the atoms held. Those are the states that were stable in r²SCAN or might become so, and the hybrid hasn't tested any other charge. The valence-band top is the perfect cell's highest level, moved by r²SCAN's step from its k-point to the true top, and the gap of 2.4 eV is HSE06's by our DFT code.", "A carrier is widely spread in the hybrid. In so small a cell its exchange with itself and the size correction then make its level too deep, so that isn't settled. In our tests such acceptors came out 0.15 to 0.35 eV deeper than measured.", "As the Fermi level rises through the gap, the defect's charge goes from 0 to −1, then −2. (0/−1) isn't settled, and came out 0.26 eV above the valence-band top and 2.19 eV below the conduction-band bottom. (−1/−2) isn't settled, and came out 0.80 eV above the valence-band top and 1.65 eV below the conduction-band bottom. No positive state was found to be stable in the gap.", "Counting from the valence-band top, the study from r²SCAN's energies, in the same gap, has (0/−1) not settled; (−1/−2) not settled. Not all of that study's levels are settled.", "At a charge of −2, it has 3 Li at 2.07 Å and 3 Nb at 2.09 Å, where O had 3 Li at 2.08 Å and 3 Nb at 2.14 Å. At a charge of −1, with one unpaired electron and 41% of the atoms' spin on one C and two Nb, it has 3 Nb at 2.08 Å and 3 Li at 2.10 Å, where O had 3 Li at 2.08 Å and 3 Nb at 2.14 Å. At a charge of 0, it has 3 Nb at 2.06 Å and 3 Li at 2.14 Å, where O had 3 Li at 2.08 Å and 3 Nb at 2.14 Å.", "At a charge of 0 a carrier has a wide orbital, which in so small a cell gains up to 0.17 eV too much by exchange with itself, so it may be bound that much less. At a charge of −1 the structure wasn't relaxed in the hybrid, and may spread the hole too far in so polar a crystal, so its level may be deeper.", "No run was made at a positive charge, since the search stops where PBEsol shows no level of the defect's own for more holes, so such a state isn't ruled out.", "The remaining notes are on the crystal's structure and ground state.", "The crystal lies 26 meV per atom above another structure of this formula, a measured one (COD 1008671) in space group P6_3/mmc."], "on_the_method": {"known_error": "Only two deep acceptors' levels were checked, which were 0.06 and 0.13 eV deeper than measured."}}, "run_times": {"this_property": ["Our DFT code, r²SCAN single point (4 atoms, 256 k-points): 6 s on 4 vCPUs (AMD EPYC).", "Our DFT code, HSE06 single point with band energies (4 atoms, 256 k-points, bands at 2 k-points): 16 s on 16 vCPUs (AMD EPYC).", "Our DFT code, r²SCAN single point with band energies (4 atoms, 500 k-points, bands at 4 k-points): 5 s on 4 vCPUs (AMD EPYC).", "Our DFT code, r²SCAN DFPT Γ-point phonons, permittivity and Born charges with their ground state (4 atoms, 400 k-points, further k-points of its own for the field's response): 21 s on 4 vCPUs (AMD EPYC).", "pydefect, finite-size charge corrections, 10 runs: 2 to 3 s each on 4 vCPUs (AMD EPYC), summing to 22 s.", "Its runs, timed or not, include those on the perfect crystal, and the semilocal search for the defect's structures."]}}